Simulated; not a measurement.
{"film": "amorphous In₂O₃", "defect": "one added H", "method": "Plane-wave PAW DFT in VASP 6.6.1, with the potentials In_d, Ga_d_GW, Zn, O and H, at 450 eV, in a periodic amorphous cell of about 72 metal atoms, made self-consistent at the one k-point (¼, ¼, ¼). Each run begins with a rough one in PBEsol, which in a charged cell gives a BRMIX warning, as it starts from neutral atoms. Every run is a single point at a structure that r²SCAN relaxed in our DFT code, in a cell that a learned potential had quenched. A defect's structure is a minimum from a search about one site. It needn't be the lowest there, nor its charge the stable one. The cell has one defect for about 100 O, and a uniform background cancels any charge. Its O are matched to the perfect film's by the least movement, which also names any vacant site, and a distance from the defect is from the nearest of that site and its H. r²SCAN and LAK are meta-GGAs, and HSE06 is a screened hybrid. A shift is a core electron's binding energy, as XPS sees it, less its element's mean in the perfect cell. An initial-state shift has no hole, and is that of the depth of r²SCAN's 1s level, for the metals too. A shift with the hole comes from the cost in total energy of taking an electron from one atom's O 1s, In 3d, Ga 2p or Zn 2p shell and out of the cell, while the valence electrons relax, without spin, and the atoms and the other core electrons are held. That cost less the 1s level's depth is set against its mean over eight O, or two atoms of that metal, drawn at random from the perfect cell, and the difference is added to the initial-state shift. A defect's cell is aligned with the perfect one on the levels of the half of the atoms that lie furthest from the defect. The atoms described are any hydroxyl's O, the nearest metal to any H on metal and, where electrons are trapped, the nearby metal or pair of metals whose spheres gain most s electrons in r²SCAN. Beside an H, those must also match the metals that hold the electrons in our DFT code. If that leaves no O or no metal, the most changed one is added, which is that within 4 Å whose 1s level the defect moves most, up or down. In, Ga and Zn count as bonded to O within 2.65, 2.35 and 2.5 Å, and to H within 2.45, 2.2 and 2.25, and H to O within 1.3.", "film's_making": "The film is modelled by 7 cubic, periodic and stoichiometric cells of 180 atoms, with no surface and no hydrogen of their own. A learned potential cooled each from a melt, at 30 K/ps from 1,900 to 700 K, at no pressure. Most compositions were cooled more slowly, but those like this one then tend to crystallise. 5 more of this film's cells were dropped for beginning to crystallise. r²SCAN relaxed the cells to zero pressure, though a cube keeps a shear stress of about 1 GPa, and aged them: it put a vacancy (neutral, and +2) or a proton at each O, or a hydride beside each metal atom, relaxed, undid that and relaxed again, and kept any form that was over 0.04 eV lower with no O–O or metal–metal bond. A wider search can still find lower ones. A sputtered or ALD film isn't made so, and its structure may differ.", "known_errors": "An initial-state shift can have the wrong sign beside a defect: in our first 450 or so defects, r²SCAN's hole added 0.4 to 1.0 eV at a hydroxyl, and took 0.3 to 1.0 eV from a metal with trapped electrons, 0.2 ± 0.1 from a hydride's metal and 0.1 ± 0.2 from an O beside a vacancy. Beside a charged defect that was alone, with no free carriers, the shifts would be roughly 0.2 eV higher for each positive charge and lower for each negative one, which can be 100% of them, and that isn't added. The few drawn atoms leave the zero of the shifts with a hole unsure by about 0.04 eV, or 8% of a shift of 0.5 eV. In five defects' cells, a cutoff of 600 eV or four k-points moved r²SCAN's shifts by at most 0.01 eV, or 2% of their mean size. Between gases, such shifts were within about 5% of those of PySCF with all electrons, though each metal had only two or three gases. No larger cell was tried, and no second code has repeated a film.", "lab_check": "Against hydroxyls' measured O 1s shifts in eight crystalline hydroxides and oxyhydroxides, r²SCAN's were 14% (0.16 eV) off on average, mostly too small, which passes our bar of 25%. LAK's and HSE06's were 12% off. In amorphous InGaZnO₄, ZnGa₂O₄ and ZnAl₂O₄, seven separations of O 1s from a metal's line, less the same in that metal's own oxide, were 92% (0.23 eV) off in r²SCAN, which misses that bar, though the sources themselves scatter by 0.1 to 0.3 eV. The shifts of metal–metal bonds in GaSe and InSe had the right sign and were 33% too small, but are too few for a test. No shift at a vacancy or a hydride was checked.", "series": "XPS shifts: added H atoms in amorphous In₂O₃", "cell": {"name": "cell 1, site 90", "atoms_with_no_defect": "In72 O108", "side_Å": 13.46, "film's_density_g/cm³": 6.77}, "charge": "+1", "hydrogen_is": "a hydroxyl", "atoms_within_4_Å_of_the_defect_or_described_below,_by_their_numbers_in_this_cell,_xyz_in_Å": "H 180: 0.00 0.00 0.00; O 179: -0.53 0.45 0.78; O 90: 0.63 -0.65 -1.09; In 60: -0.99 0.00 -2.32; In 0: 0.60 -0.24 2.50; In 46: 0.56 -2.67 -0.10; In 14: -2.62 0.66 0.39; In 51: -0.23 2.63 0.75; O 123: -0.18 -2.11 1.79; O 150: 1.44 2.35 -0.39; O 151: -1.76 1.79 -1.30; In 33: 2.08 0.83 -1.77; O 111: 1.18 1.84 2.28; O 129: 2.71 -0.47 1.86; O 93: -2.79 -0.94 -1.72; O 161: 0.51 1.24 -3.21; O 116: -3.18 -1.07 1.31; O 86: -0.82 -3.26 -1.46; O 109: -2.15 2.41 1.74; In 49: 3.01 1.88 1.16; O 73: 2.65 -2.64 -0.45; O 166: 3.76 0.80 -0.49", "atoms": [{"line": "O 1s of atom 179", "is": "a hydroxyl's O", "neighbours_(and_how_many_O_each_metal_has)": "In at 2.14 Å (6 O), In at 2.17 Å (6 O), In at 2.20 Å (5 O); H at 1.044 Å", "from_the_defect_Å": 1.04, "in_the_perfect_film": "In at 2.13 Å (5 O), In at 2.15 Å (6 O), In at 2.23 Å (6 O), In at 2.35 Å (6 O)", "moved_from_there_Å": 0.72, "initial-state_shift_in_r²SCAN_eV": 0.42, "of_which_the_change_from_the_perfect_film_eV": 0.39, "shift_with_the_hole_eV": {"r²SCAN": 1.03, "LAK": 1.12, "HSE06": 1.02}}, {"line": "In 3d of atom 33", "is": "the most changed metal within 4 Å", "neighbours": "O at 2.12, 2.15, 2.17, 2.17, 2.18 and 2.20 Å; nearest metal In at 3.15 Å", "from_the_defect_Å": 2.85, "in_the_perfect_film": "O at 2.13, 2.13, 2.14, 2.17, 2.18 and 2.18 Å; nearest metal In at 3.10 Å", "moved_from_there_Å": 0.35, "initial-state_shift_in_r²SCAN_eV": -0.08, "of_which_the_change_from_the_perfect_film_eV": 0.29, "shift_with_the_hole_eV": {"r²SCAN": -0.01, "LAK": 0.0, "HSE06": -0.01}}], "other_atoms_within_4_Å": {"columns": "the atom (and its neighbours), its distance from the defect in Å, its initial-state shift in r²SCAN, and the change in that from the perfect film, in eV", "rows": ["O 90 (In3) 1.42 0.04 0.19", "In 60 (5 O, was 6 O) 2.52 0.30 0.09", "In 0 (6 O, was 5 O) 2.58 -0.10 -0.21", "In 46 (5 O) 2.73 0.02 -0.17", "In 14 (6 O) 2.73 -0.01 0.19", "In 51 (5 O, was 6 O) 2.74 0.23 0.11", "O 123 (In4) 2.78 0.21 -0.19", "O 150 (In4) 2.79 0.07 0.08", "O 151 (In3, was In4) 2.83 0.42 0.39", "O 111 (In4) 3.16 0.01 -0.02", "O 129 (In4, was In3) 3.32 -0.12 -0.26", "O 93 (In5, was In4) 3.41 0.28 0.13", "O 161 (In4) 3.48 0.63 0.23", "O 116 (In3) 3.60 -0.34 0.06", "O 86 (In3, was In4) 3.66 -0.52 -0.38", "O 109 (In5, was In4) 3.66 0.18 0.08", "In 49 (6 O, was 5 O) 3.74 0.11 0.03", "O 73 (In4) 3.77 0.35 0.36", "O 166 (In4) 3.88 0.26 0.16"]}, "initial-state_shifts_in_r²SCAN_of_the_cell's_107_O_other_than_a_hydroxyl's": {"mean_change_from_the_perfect_film_of_the_13_within_4_Å_eV": 0.06, "greatest_eV": {"here": 0.63, "at_the_same_sites_in_the_perfect_film": 0.79}, "number_over_+0.8_eV": {"here": 0, "at_the_same_sites_in_the_perfect_film": 0}}, "rough_addition_to_the_shifts_beside_the_defect_if_it_were_alone,_with_no_background_or_free_carriers,_as_a_point_charge_in_the_film's_calculated_static_permittivity_eV": 0.16, "mean_seconds_for_one_hole_on_16_vCPUs,_with_the_last_two_starting_from_r²SCAN's_orbitals": {"the start in PBEsol": 234, "r²SCAN": 357, "LAK": 502, "HSE06": 1788}, "run_times": ["r²SCAN ground state, with core levels and field gradients, in VASP, 2 runs (180 to 181 atoms): 620 to 667 s each on 16 vCPUs (AMD EPYC, Intel Xeon).", "single points with a core hole in r²SCAN, then LAK, then HSE06, in VASP, 2 runs (181 atoms): 2,585 to 3,180 s each on 16 vCPUs (Intel Xeon).", "LAK ground state, with core levels and field gradients, in VASP (181 atoms): 871 s on 16 vCPUs (AMD EPYC).", "HSE06 ground state, with core levels and field gradients, in VASP (181 atoms): 3,555 s on 16 vCPUs (AMD EPYC)."]}